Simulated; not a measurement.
{"formula": "C4H5N3O5", "space_group": "P-1", "property": "effective masses", "method": {"name": "r²SCAN+rVV10 without spin–orbit coupling or phonons, as the bare bands' conductivity masses, averaged over each edge's carriers at 300 K", "program": "The DFT code and BoltzTraP2 26.3.1"}, "notes": ["A carrier's mass is the harmonic mean over directions.", "The distance to the next band is the least at one k-point, among the states within 0.1 eV of the edge.", "Values are capped at 50 mₑ. A heavier mass is only rough, and the interpolation's noise can make it far too light.", "Coordinates of k are in the reciprocal axes of the conventional cell.", "The remaining notes are on the crystal's structure and ground state.", "In a crystal of molecules, the gap in r²SCAN+rVV10 was typically 35 to 45% narrower than by G₀W₀ in our tests."], "values": {"electron_mass_mₑ": 6.1, "electron_masses_by_direction_mₑ": {"at 12° from [1−10]": 3.1, "at 7° from [110]": 7.0, "at 4° from the normal to the ab plane": 34}, "electron_density_of_states_mass_mₑ": 6.2, "effective_density_of_conduction_states_at_300_K_per_cm3": 3.9e+20, "conduction_bottom_at": "zone-boundary point k = (0.5, −0.5, 0.5)", "distance_to_the_next_conduction_band_eV": 0.22, "hole_mass_mₑ": 4.6, "hole_masses_by_direction_mₑ": {"at 11° from the normal to the ab plane": 1.9, "at 10° from [110]": 7.9, "at 6° from [1−10]": "over 50"}, "hole_density_of_states_mass_mₑ": 6.7, "effective_density_of_valence_states_at_300_K_per_cm3": 4.4e+20, "valence_top_at": "Γ", "distance_to_the_next_valence_band_eV": 0.33}, "structure": {"cell": {"a": 6.172, "b": 6.803, "c": 8.018, "alpha": 100, "beta": 89.7, "gamma": 109.78}, "sites": [["C", "2i", 0.0677, 0.1611, 0.3557], ["C", "2i", 0.1566, 0.0649, 0.8384], ["C", "2i", 0.2534, 0.9081, 0.7951], ["C", "2i", 0.2541, 0.2687, 0.4893], ["H", "2i", 0.1288, 0.627, 0.6146], ["H", "2i", 0.1961, 0.7909, 0.2722], ["H", "2i", 0.2482, 0.5895, 0.1827], ["H", "2i", 0.406, 0.8879, 0.8423], ["H", "2i", 0.5251, 0.2355, 0.5888], ["O", "2i", 0.1284, 0.3684, 0.9914], ["O", "2i", 0.2645, 0.4329, 0.5849], ["O", "2i", 0.2669, 0.6864, 0.2906], ["O", "2i", 0.3952, 0.1637, 0.4941], ["O", "2i", 0.429, 0.2846, 0.0402], ["N", "2i", 0.0416, 0.9784, 0.2545], ["N", "2i", 0.1075, 0.7665, 0.6722], ["N", "2i", 0.244, 0.2511, 0.9639]], "relaxed_in": "r²SCAN+rVV10", "starting_structure": "a measured one from the Crystallography Open Database"}, "ground_state": {"method": "r²SCAN+rVV10", "program": "dft", "energy_above_hull_meV_per_atom": 313, "magnetic_order": "none"}, "notes_on_the_results": {"notes": ["Holes, whose edge lies at Γ: 1.94 mₑ at 11° from the normal to the ab plane, 7.94 at 10° from [110] and 63 at 6° from [1−10], with a harmonic mean of 4.57. Their density-of-states mass, with all bands and valleys, is 6.75 mₑ. At the edge's own wavevector, the next band lies 0.56 eV lower. Among the states within 0.1 eV of the edge, that vertical distance falls to about 0.33 eV.", "The remaining notes are on the crystal's structure and ground state.", "Its volume ends 7% smaller than in the measured structure from which it began. The calculation leaves out thermal and zero-point expansion.", "Another structure of this formula, a measured one (COD 2207159) in space group Cmc2_1, made of separate C₄H₃O₄N₃ and H₂O groups whose atoms are bonded differently, lies 106 meV per atom below the crystal."], "on_the_method": {"known_error": "We have no test on crystals of molecules or on bands as narrow as its electrons' and holes', whose masses depend strongly on the functional, and whose real carriers often hop as small polarons."}}, "run_times": {"this_property": ["r²SCAN+rVV10 single point with band energies, 4 runs (34 atoms, 36 k-points): from 14 s (bands at 92 k-points) to 50 s (bands at 320 k-points) on 16 vCPUs, summing to 1.8 min.", "BoltzTraP2, band interpolation and Boltzmann transport (34 atoms, 4 bands, 353 irreducible k-points): 3 s on 4 vCPUs (AMD EPYC).", "Together these used 28 vCPU-minutes."]}}